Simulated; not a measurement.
{"formula": "BaAg4In4", "space_group": "P4_2/nmc", "property": "optical response and colour of a metal", "method": {"name": "r²SCAN", "program": "dft", "known_error": "In our tests on 21 metals, its reflectance near 633 nm missed the measured one by 4 percentage points in the median, but by 19 to 28 in copper, TiN and AuAl₂, and in an earlier test by 38 in VN."}, "notes": ["The spectrum is that of independent particles, without local fields or spin–orbit coupling. The free electrons' damping isn't calculated, but taken as 0.1 eV. The transitions between bands are smeared by 0.1 eV, and their lifetimes, which would smooth peaks and dips, are left out.", "A reflectance is a flat surface's at normal incidence, and the colour is that of its mirror reflection in daylight. They and ε are means over polarisations. The film is free-standing and has that mean ε, and the sunlight is AM1.5G. The sphere is far smaller than the wavelength, and a value for a range is a mean over photon energy. The dip is the lowest clear local minimum from 390 to 750 nm, and its place is only rough.", "r²SCAN puts the filled d bands of Ag too high, so any transitions from them begin too low, in a true metal by some tenths of an eV.", "The lowest plasmon is taken as the first energy at which ε₁ rises through zero with an ε₂ under 2, or under 5 if that zero is sharp. The strongest peak of energy loss can lie far higher. Over 8 eV ε₁ often grazes zero, so the plasmon can be many eV wide, and another zero could have counted. Its energy hasn't been tested against measurement."], "structure": {"origin_choice": 2, "cell": {"a": 6.796, "c": 9.572}, "sites": [["Ba", "2a", 0.75, 0.25, 0.75], ["Ag", "8g", 0.25, 0.0458, 0.5667], ["In", "8g", 0.25, 0.0177, 0.8605]], "relaxed_in": "r²SCAN", "starting_structure": "a calculated one from the Alexandria database"}, "values": {"unscreened_plasma_energy_of_free_electrons_eV": 4.51, "least_unscreened_plasma_energy_over_polarisations_eV": 3.82, "polarisation_of_plasmon_and_onset": "across c", "lowest_plasmon_eV": 9.32, "interband_onset_eV": null, "reflectance_percent": {"450 nm": 66, "550 nm": 67, "633 nm": 69, "650 nm": 69}, "permittivity_at_633_nm": {"ε1": -14, "ε2": 20}, "dip_in_reflectance": {"wavelength_nm": 500, "reflectance_percent": 64}, "interband_ε2": {"0.5 eV": 118, "0.75 eV": 45, "1 eV": 34, "1.25 eV": 31, "1.5 eV": 25, "2 eV": 19, "3 eV": 8.5, "5 eV": 3.2}, "plasmonic_quality_−ε1/ε2_at_633_nm": 0.67, "colour_CIELAB": {"L*": 86, "a*": 2, "b*": 1, "C*": 2}, "sunlight_absorbed_by_an_opaque_piece_percent": 29, "daylight_through_a_10_nm_film_percent": 24, "width_of_hyperbolic_range_eV": 0.0, "absorption_of_a_small_sphere_in_water_um2_per_um3": {"400 to 700 nm": 16, "700 to 1350 nm": 4.2}, "mean_interband_ε2_from_800_to_2500_nm": 43}, "ground_state": {"method": "r²SCAN", "program": "dft", "energy_above_hull_meV_per_atom": 60, "magnetic_order": "none"}, "notes_on_the_results": {"notes": ["The free electrons' plasma energy is 4.51 eV (4.8 across c and 3.8 along c). The plasmon is given for light polarised across c, where the crystal conducts best. With the transitions between bands, the lowest plasmon lies at 9.32 eV, where that polarisation's ε₁ rises through zero and ε₂, with the free electrons' part, is 1.0.", "For light polarised across c, the ε₂ of the transitions between bands is already over 1 at 0.3 eV, the lowest energy that is looked at, so no onset is given. A clear window, in which it stays under 1 just above the plasmon, is looked for only where the plasmon lies under 5 eV.", "At 633 nm, depending on the polarisation, it reflects 71% across c and 66% along c, a contrast of 4 points by the unrounded values.", "The absorption of a small sphere of it in water has no strong, clear peak between 0.5 and 5 eV, but rises to 153 μm² per μm³ by 5 eV. The sphere's plasmon needs ε₁ near −3.5 and a small ε₂."]}, "run_times": {"this_property": ["r²SCAN single point with independent-particle optics (18 atoms, 150 k-points, 75-point k-mesh for the optics, 274 bands, k·p interpolation between the k-points): 3.2 min on 4 vCPUs (Intel Xeon)."]}}